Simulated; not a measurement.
{"formula": "K2MoO4", "space_group": "C2/m", "property": "Seebeck coefficient against doping and temperature", "of": {"carriers": "holes"}, "method": {"name": "Boltzmann equation at a constant relaxation time, on HSE06's bands with spin–orbit coupling, as our own script fitted them to its levels and r²SCAN's", "program": "The DFT code and BoltzTraP2 26.3.1", "known_error": "In our only tests with gaps over 1 eV in r²SCAN, on three oxides and TiCoSb, whose gaps reach 2.2 eV, it fell short of all 14 measured coefficients, typically by a third."}, "notes": ["BoltzTraP2 interpolated the bands from 93 k-points that symmetry leaves distinct, and misses further points near the edges by about 1 meV.", "Each mass is that of one parabolic band with as many holes and the same conductivity or Seebeck coefficient.", "The values without an axis are for grains of all orientations side by side. In so low a symmetry the axes are the conductivity's principal ones, which are found anew at each doping and temperature.", "While one sign of carrier conducts, the coefficient depends on how the relaxation time changes with energy, and not on its length. The second set of values has scattering in proportion to the density of states, which in doped crystals missed measurements by more, nearly always falling short, and sometimes had the wrong sign.", "Doping only moves the Fermi level in the static crystal's bands, which is crude at 10²¹ per cm³. Phonon drag and polarons are left out, and whether the crystal can be so doped or so heated isn't calculated.", "The remaining notes are on the crystal's structure and ground state.", "In a wide-gap oxide of Ti, V, Nb, Ta, Mo or W, the gap in r²SCAN is typically 0 to 15% below the measured edge of absorption, by our tests."], "caution": "Some of these results are doubtful; see the notes after them.", "structure": {"cell": {"a": 12.344, "b": 6.052, "c": 7.513, "beta": 115.57}, "sites": [["K", "4i", 0.01, 0, 0.2352], ["K", "4i", 0.3443, 0, 0.2521], ["Mo", "4i", 0.3246, 0, 0.7751], ["O", "4i", 0.1682, 0, 0.6188], ["O", "4i", 0.4122, 0, 0.6405], ["O", "8j", 0.1422, 0.2616, 0.0746]], "relaxed_in": "r²SCAN", "starting_structure": "a measured one from the Crystallography Open Database"}, "values": {"net_doping_per_cm3": [1e+18, 1e+19, 1e+20, 1e+21], "seebeck_coefficient_microvolt_per_K": {"300 K": [641, 443, 250, 89], "600 K": [738, 540, 343, 158], "900 K": [798, 600, 402, 211]}, "seebeck_coefficient_with_scattering_by_density_of_states_microvolt_per_K": {"300 K": [575, 377, 186, 23], "600 K": [672, 474, 277, 89], "900 K": [732, 534, 336, 142]}, "seebeck_coefficient_by_axis_microvolt_per_K": {"best conducting": {"300 K": [642, 444, 252, 90], "600 K": [737, 539, 342, 155], "900 K": [792, 594, 396, 202]}, "second": {"300 K": [640, 442, 249, 79], "600 K": [724, 526, 329, 138], "900 K": [779, 581, 383, 243]}, "third": {"300 K": [640, 443, 251, 104], "600 K": [759, 560, 364, 185], "900 K": [828, 630, 433, 189]}}, "conductivity_over_relaxation_time_1e18_per_ohm_m_s": {"300 K": [0.0074, 0.074, 0.72, 5.2], "600 K": [0.0042, 0.042, 0.41, 3.3], "900 K": [0.0025, 0.025, 0.25, 2.2]}, "conductivity_over_relaxation_time_by_axis_1e18_per_ohm_m_s": {"best conducting": {"300 K": [0.0094, 0.094, 0.91, 6.7], "600 K": [0.0053, 0.053, 0.52, 4.1], "900 K": [0.0032, 0.032, 0.31, 2.7]}, "second": {"300 K": [0.0077, 0.077, 0.75, 5.3], "600 K": [0.0041, 0.041, 0.4, 3.1], "900 K": [0.0023, 0.023, 0.23, 1.9]}, "third": {"300 K": [0.0051, 0.051, 0.49, 3.6], "600 K": [0.0031, 0.031, 0.31, 2.6], "900 K": [0.0021, 0.021, 0.21, 1.9]}}, "fermi_level_below_the_valence_band_top_eV": {"300 K": [-0.13, -0.07, -0.01, 0.08], "600 K": [-0.34, -0.22, -0.1, 0.04], "900 K": [-0.57, -0.39, -0.21, -0.03]}, "conductivity_mass_in_electron_masses": {"300 K": [3.8, 3.8, 3.9, 5.4], "600 K": [6.7, 6.7, 6.9, 8.6], "900 K": [11, 11, 11, 13]}, "seebeck_mass_in_electron_masses": {"300 K": [3.1, 3.1, 3.2, 3.1], "600 K": [3.3, 3.3, 3.3, 3.3], "900 K": [3.5, 3.5, 3.5, 3.5]}, "highest_power_factor_over_relaxation_time_1e10_W_per_m_K2_s": {"300 K": 5.5, "600 K": 8.3, "900 K": 9.7}, "doping_at_that_power_factor_per_cm3": {"300 K": 3e+20, "600 K": 7e+20, "900 K": 1e+21}, "seebeck_coefficient_at_that_power_factor_microvolt_per_K": {"300 K": 160, "600 K": 184, "900 K": 211}, "gap_of_these_bands_eV": 5.87}, "ground_state": {"method": "r²SCAN", "program": "dft", "energy_above_hull_meV_per_atom": 0, "magnetic_order": "none"}, "notes_on_the_results": {"notes": ["The bands are r²SCAN's, corrected by a fit to HSE06's own levels at 38 k-points. Near the edges the fit misses a point that is left out of it by about 3 meV, on average.", "The bands have a gap of 5.87 eV, against a gap of 4.80 eV in r²SCAN with spin–orbit coupling.", "Within 0.3 eV of their top, the valence bands have maxima at the zone-boundary point k = (1, 0, −0.5) (one valley), at a point near k = (0.49, 0.01, −0.6) (2 valleys, 0.18 eV lower) and at Γ (one valley, 0.30 eV lower). Here k is in the reciprocal axes of the conventional cell. Valleys with a barrier of under 15 meV between them count as one.", "The highest power factor is sought among the dopings of 10¹⁷ to 10²¹ per cm³ that give the coefficient the carriers' own sign, and leave the Fermi level within 0.5 eV of the gap. At 900 K it is still rising at one of those limits."]}, "run_times": {"this_property": ["r²SCAN+SOC single point with band energies, 4 runs (14 atoms, 36 k-points): from 10 s (bands at 15 k-points) to 22 s (bands at 63 k-points) on 16 vCPUs (AMD EPYC), summing to 65 s.", "Gaussian-process model of a hybrid's correction to the bands, 3 runs: 1 to 2 s each on 4 vCPUs (AMD EPYC), summing to 4 s.", "HSE06+SOC single point with band energies, 2 runs (14 atoms, 16 k-points, light settings): 67 s (bands at 13 k-points) and 98 s (bands at 18 k-points) on 16 vCPUs (AMD EPYC).", "BoltzTraP2, band interpolation and Boltzmann transport (14 atoms, 17 bands, 93 irreducible k-points): 6 s on 4 vCPUs (AMD EPYC).", "BoltzTraP2, band interpolation and search for valleys (14 atoms, 17 bands, 93 irreducible k-points): 2 s on 4 vCPUs (AMD EPYC).", "Together these used 62 vCPU-minutes."]}}